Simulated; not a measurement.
{"formula": "Cu2CdGeTe2Se2", "space_group": "C2", "property": "a calculation that gave no result", "of": {"calculation": "the electrons' response", "settings": {"functional": "hse06"}}, "method": {"name": "the electrons' response in HSE06, for the crystal as relaxed in r²SCAN+rVV10", "program": "dft"}, "notes": ["The remaining notes are on the crystal's structure and ground state.", "The ground state's two gaps alone don't show whether spin–orbit coupling has inverted the bands.", "r²SCAN+rVV10 puts Cu's and Ag's filled d levels too high, so such a compound's gap is typically 0.6 to 1.1 eV too narrow, and can close."], "structure": {"cell": {"a": 12.835, "b": 5.953, "c": 5.943, "beta": 116.65}, "sites": [["Cu", "4c", 0.2498, 0, 0.2764], ["Cd", "2a", 0, 0.4912, 0], ["Ge", "2b", 0, 0.0285, 0.5], ["Te", "4c", 0.1401, 0.7749, 0.8708], ["Se", "4c", 0.1336, 0.2421, 0.3976]], "relaxed_in": "r²SCAN+rVV10", "starting_structure": "a calculated one from the Open Quantum Materials Database"}, "ground_state": {"method": "r²SCAN+rVV10", "program": "dft", "energy_above_hull_meV_per_atom": 21, "magnetic_order": "none"}, "notes_on_the_results": {"notes": ["The hybrid's run starts from a semilocal one with whole bands filled, and that did not reach self-consistency, as can happen where it has no gap."]}, "run_times": {"this_calculation": ["HSE06 single point (8 atoms, 36 k-points): 25 s on 16 vCPUs (AMD EPYC).", "HSE06 DFPT permittivity and Born charges with their ground state, with its SCF unconverged, 2 runs (8 atoms, 36 k-points): 39 to 62 s each on 16 vCPUs (AMD EPYC).", "Together these used 34 vCPU-minutes."]}}